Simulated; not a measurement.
{"formula": "BiPO4", "space_group": "P3_121", "property": "electric field gradients and quadrupole couplings", "method": {"name": "r²SCAN", "program": "dft", "known_error": "In our tests on 74 crystals, 83 quadrupole couplings of various elements lay typically 10% from the measured ones, and within 25% four times in five, though small ones can be far off."}, "notes": ["The gradients are for atoms at rest. Vzz is the tensor's principal value of largest size. A coupling is the size of eQVzz/h, for the isotope's tabulated quadrupole moment Q (Stone, IAEA, INDC(NDS)-0833, 2021, and for Bi arXiv:2503.19488). A site's number counts its element's sites in the structure's order. The gradients are calculated with harder PAW data than usual, which can change the gradients at elements other than Bi by about a tenth.", "Spin–orbit coupling is left out, which can move the gradients at and beside Bi. In our tests it moved some heavy elements' by next to nothing, and Bi's in Bi₂Se₃ by over half.", "The remaining notes are on the crystal's structure and ground state.", "A real form can lie above another if it is made at high pressure or temperature. DFT can also misrank two forms, as r²SCAN puts rutile above anatase, and hcp Co above bcc.", "With spin–orbit coupling a gap in r²SCAN is usually too narrow, so it needn't be nearer the real one than the gap without."], "caution": "Some of these results are doubtful; see the notes after them.", "structure": {"cell": {"a": 7.004, "c": 6.473}, "sites": [["Bi", "3a", 0.4847, 0, "1/3"], ["P", "3b", 0.4388, 0, "5/6"], ["O", "6c", 0.1231, 0.6237, 0.3268], ["O", "6c", 0.158, 0.3931, 0.0382]], "relaxed_in": "r²SCAN", "starting_structure": "a calculated one from the Materials Project"}, "values": {"sites": {"Bi": {"Vzz_1e21_V_per_m2": -15.9, "asymmetry": 0.81, "Vzz_axis": "at right angles to c", "isotope": "209Bi", "quadrupole_coupling_size_MHz": 162, "highest_NQR_line_MHz": 25.5}, "P": {"Vzz_1e21_V_per_m2": -1.03, "asymmetry": 0.64}, "O1": {"Vzz_1e21_V_per_m2": 7.89, "asymmetry": 0.6, "isotope": "17O", "quadrupole_coupling_size_MHz": 4.88, "highest_NQR_line_MHz": 1.38}, "O2": {"Vzz_1e21_V_per_m2": 9.81, "asymmetry": 0.35, "isotope": "17O", "quadrupole_coupling_size_MHz": 6.07, "highest_NQR_line_MHz": 1.78}}}, "ground_state": {"method": "r²SCAN", "program": "dft", "energy_above_hull_meV_per_atom": 10, "magnetic_order": "none"}, "notes_on_the_results": {"notes": ["By Löwdin's projections, Bi's p orbital along the axis of Vzz holds 0.49 electrons, and the two across it 0.46 each on average. These counts move charge from anions to cations, so they compare only between sites with like neighbours, and to about 0.03 electron. In our tests an imbalance of under 0.2 electron followed the gradient poorly.", "Where the asymmetry is near 1, Vzz's sign and axis say little.", "The remaining notes are on the crystal's structure and ground state.", "The crystal lies 10 meV per atom above another structure of this formula, one from the Materials Project in space group P2_1/c.", "Without spin–orbit coupling, a wide gap in r²SCAN of an oxide of Bi is typically within about 10% of the measured edge of absorption."]}, "run_times": {"this_property": ["r²SCAN single point with electric field gradients (18 atoms, 162 k-points, 800 eV cutoff): 44 s on 4 vCPUs (AMD EPYC).", "r²SCAN single point (18 atoms, 162 k-points): 27 s on 4 vCPUs (AMD EPYC).", "Together these used 4.7 vCPU-minutes."]}}